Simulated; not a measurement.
{"formula": "Tl6OSe2", "space_group": "C2/m", "property": "electric field gradients and quadrupole couplings", "method": {"name": "r²SCAN+rVV10", "program": "dft", "known_error": "In our tests on 74 crystals, 83 quadrupole couplings of various elements lay typically 10% from the measured ones, and within 25% four times in five, though small ones can be far off."}, "notes": ["The gradients are for atoms at rest. Vzz is the tensor's principal value of largest size. A coupling is the size of eQVzz/h, for the isotope's tabulated quadrupole moment Q (Stone, IAEA, INDC(NDS)-0833, 2021). A site's number counts its element's sites in the structure's order.", "Spin–orbit coupling is left out, which can move the gradients at and beside Tl. In our tests it moved some heavy elements' by next to nothing, and Bi's in Bi₂Se₃ by over half.", "We haven't compared a gradient at Tl1, Tl2 and Tl3 with measurement, so the known error doesn't cover it."], "caution": "The crystal's structure or ground state is in some doubt; see the notes after the results.", "values": {"sites": {"Tl1": {"Vzz_1e21_V_per_m2": -12.2, "asymmetry": 0.67}, "Tl2": {"Vzz_1e21_V_per_m2": -9.9, "asymmetry": 0.45}, "Tl3": {"Vzz_1e21_V_per_m2": -12.4, "asymmetry": 0.02}, "O": {"Vzz_1e21_V_per_m2": -3.15, "asymmetry": 0.07, "Vzz_axis": "at 79° to its shortest bond (to Tl)", "isotope": "17O", "quadrupole_coupling_size_MHz": 1.95, "highest_NQR_line_MHz": 0.584}, "Se": {"Vzz_1e21_V_per_m2": 7.31, "asymmetry": 0.12}}}, "structure": {"cell": {"a": 13.3, "b": 4.065, "c": 9.444, "beta": 100.95}, "sites": [["Tl", "4i", 0.0402, 0, 0.2632], ["Tl", "4i", 0.3618, 0, 0.4173], ["Tl", "4i", 0.3735, 0, 0.0328], ["O", "2a", 0, 0, 0], ["Se", "4i", 0.2897, 0, 0.718]], "relaxed_in": "r²SCAN+rVV10", "starting_structure": "a calculated one from the Alexandria database"}, "ground_state": {"method": "r²SCAN+rVV10", "program": "dft", "energy_above_hull_meV_per_atom": 38, "magnetic_order": "none"}, "notes_on_the_results": {"notes": ["By Löwdin's projections, O's p orbital along the axis of Vzz holds 1.68 electrons, and the two across it 1.60 each on average. These counts move charge from anions to cations, so they compare only between sites with like neighbours, and to about 0.03 electron. In our tests an imbalance of under 0.2 electron followed the gradient poorly.", "The remaining notes are on the crystal's structure and ground state.", "In r²SCAN+rVV10, a gap as narrow as this crystal's is often half the real one, or less.", "Spin–orbit coupling takes the ground state's density of states at the Fermi level from 0.00 to 0.03 per eV per atom."]}, "run_times": {"this_property": ["r²SCAN+rVV10 single point with electric field gradients (9 atoms, 162 k-points): 48 s on 4 vCPUs (Intel Xeon).", "r²SCAN+rVV10 single point (9 atoms, 162 k-points): 62 s on 4 vCPUs (Intel Xeon).", "Together these used 7.3 vCPU-minutes."]}}